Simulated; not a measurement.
{"material": "amorphous Ge₁₉As₁₀Te₇₁", "family": "selector and phase-change alloys", "design": {"base": "Te", "second": "Ge", "second_percent": 19, "third": "As", "third_percent": 10, "fourth": null, "fourth_percent": 0}, "nominal_atomic_percent": {"As": 10.0, "Ge": 19.0, "Te": 71.0}, "method": "One cell of this glass, which learned potentials quenched from the melt and DFT then relaxed. One cell's values scatter about the glass's. The melts were cooled under a load, which was chosen to bring six trial glasses near their measured densities. So fast a quench leaves more disorder than a real glass has, and the composition may really crystallise or unmix. The cells were relaxed in r²SCAN+rVV10 at one k-point, without spin, first by VASP and then more tightly by our DFT code, which moved this cell's atoms by up to 1.19 Å. The density, the neighbours, the spectrum and HSE06's levels are our DFT code's, of the cells as it left them. The moduli, the formation energy and any dielectric constant are VASP's, of the cells as VASP had left them. A cell counts as relaxed if no force is over 0.15 eV/Å. A learned potential proposes how the ions follow a strain or a field, and directions in which it slides are pinned. That can leave one cell's modulus a fifth too high. The moduli are Voigt's averages, an upper bound. Neighbours are counted within 0.4 Å of the sum of their covalent radii but not across four-membered rings, and their means are over the atoms. The mean bond length averages each kind of bond's median. The formation energy is from the elements' crystals and molecules, whose runs had their own cutoff and k-meshes, with no correction. The electrons' responses are plain r²SCAN's. The spectrum is our DFT code's, of independent electrons on a 2×2×2 mesh, with the empty bands raised by HSE06's shift. Tauc's line is fitted where α is 100,000 to 400,000 per cm. The index is at 1550 nm, from that spectrum alone. The index leaves out the defects' absorption, below the Tauc gap or under 0.25 eV in r²SCAN. From that cut up to the foot of the range of Tauc's fit, or to 0.2 eV above the cut if that is higher, ε₂ is capped by a curve of Tauc's form, (1 − cut/E)², which is scaled to meet the spectrum there, so that ε₂ falls to zero with no step. That shape is a choice. The cut, and the share of ε₂ that the cap keeps, are the whole glass's. A nearly gapless cell's index can be a fifth from the others'. In plain r²SCAN this cell's gap is 0.65 eV at Γ, but 0.43 eV on the spectrum's mesh, so a gap at Γ overstates its band gap.", "check_against_measurements": {"summary": "Against measurements on chalcogenide films and glasses, this method's mean error, and its root-mean-square error in a change, were: density 3% low and 4% (32 cases, and 1 with no value); Young's modulus 14% low and 20% (32 cases); index 7% high and 11% (18 cases); dielectric constant κ 4% high and 24% (8 cases, and 2 with no value); Tauc gap 22% low and 29% (27 cases). Over amorphous materials of all sorts, they were 1% high and 2% for 50 bond lengths, and 1% high and 13% for 53 coordination numbers. Between like materials the Tauc gap did no better than predicting no change. There were too few cases to judge dielectric constant κ. No formation energy or thermal conductivity was compared. The check didn't have the cap on the spectrum, or our DFT code's relaxation, spectra and levels, so the errors with those are untested.", "properties": {"density": {"bar": "met", "least_change_taken_as_resolved": "10%"}, "Young's modulus": {"bar": "missed, with an error in a change of 20%, against a bar of 13% and 44% for predicting no change", "least_change_taken_as_resolved": "22%"}, "refractive index": {"bar": "missed, with an error in a change of 11%, against a bar of 3.5% and 22% for predicting no change", "least_change_taken_as_resolved": "13%"}, "mean bond length": {"bar": "missed, with an error in a change of 2.7% among films, against a bar of 2% and 22% for predicting no change", "least_change_taken_as_resolved": "4%"}, "mean coordination number": {"bar": "missed, with an error in a change of 13% (15% among films), against a bar of 10% and 69% for predicting no change", "least_change_taken_as_resolved": "17%"}}, "failed": {"Tauc gap, between like materials": "an error in a change of 29%, against a bar of 9% and 24% for predicting no change"}}, "atoms_in_the_cell": {"As": 10, "Ge": 19, "Te": 71}, "density_g_per_cm3": 5.288, "youngs_modulus_gpa": null, "mean_coordination": 2.6, "mean_bond_length_angstrom": 2.667, "formation_energy_ev_per_atom": 0.08, "refractive_index": 4.127, "tauc_gap_ev": 0.674, "bulk_modulus_gpa": null, "shear_modulus_gpa": null, "hse06_gap_between_levels_at_gamma_ev": 0.982, "failures": ["It gave no response to a field. As VASP had left it, its ε∞ was very uneven or far too large, as a level in the gap can make it, and is left out."], "structure_from_the_learned_potential": {"cubic_cell_side_angstrom": 14.958, "positions_angstrom": {"As": [[11.713, 3.113, 0.273], [13.591, 6.714, 7.102], [3.416, 12.943, 13.993], [8.381, 6.203, 10.769], [13.027, 10.403, 7.675], [12.206, 8.218, 8.555], [2.091, 7.62, 5.367], [0.116, 3.358, 9.94], [3.407, 4.495, 5.885], [9.602, 2.387, 3.899]], "Ge": [[7.352, 9.638, 9.539], [6.297, 13.596, 2.399], [11.543, 13.901, 7.167], [11.886, 2.127, 10.149], [7.669, 2.611, 9.434], [7.998, 3.276, 13.104], [1.738, 1.527, 6.623], [1.459, 1.071, 13.316], [9.901, 1.915, 6.325], [3.924, 9.683, 7.894], [6.601, 11.139, 2.243], [2.599, 8.658, 14.225], [2.175, 3.625, 3.84], [12.491, 10.16, 14.835], [5.818, 4.104, 2.775], [9.601, 11.17, 12.514], [4.461, 7.205, 11.379], [4.868, 14.776, 13.175], [2.028, 12.522, 6.586]], "Te": [[3.928, 14.034, 3.391], [1.374, 10.676, 0.386], [4.499, 7.246, 8.591], [11.395, 12.238, 0.957], [7.838, 13.957, 4.493], [11.972, 10.9, 3.547], [5.698, 0.849, 9.269], [12.813, 4.654, 10.149], [13.674, 6.772, 14.599], [12.505, 1.681, 6.567], [4.528, 13.277, 6.036], [3.697, 2.076, 12.561], [9.518, 5.458, 13.018], [14.792, 3.079, 13.555], [9.954, 8.347, 6.569], [4.121, 10.438, 2.12], [9.272, 2.205, 0.344], [8.934, 8.594, 3.557], [6.324, 4.559, 10.525], [5.438, 5.726, 4.781], [10.793, 8.96, 13.251], [3.125, 9.466, 11.84], [8.688, 14.348, 14.411], [0.209, 14.467, 11.673], [10.651, 0.044, 3.103], [14.501, 10.795, 13.31], [1.041, 11.664, 4.298], [8.83, 3.942, 7.541], [13.605, 13.038, 4.338], [2.511, 12.881, 11.518], [9.036, 14.734, 7.503], [12.837, 1.28, 1.814], [6.623, 14.149, 11.298], [3.6, 3.291, 1.715], [0.815, 14.433, 7.878], [7.582, 10.962, 4.68], [6.964, 8.27, 11.804], [9.368, 1.73, 11.233], [2.147, 7.186, 2.75], [11.395, 5.397, 1.709], [10.708, 11.353, 6.815], [8.15, 9.555, 0.928], [0.966, 1.317, 4.172], [14.554, 8.573, 5.432], [13.971, 8.224, 10.655], [0.226, 5.261, 3.281], [13.257, 8.675, 1.857], [1.631, 10.746, 8.503], [1.879, 14.521, 0.457], [11.459, 5.831, 5.754], [1.174, 7.244, 9.205], [6.954, 1.957, 3.969], [6.172, 0.52, 0.52], [7.099, 5.362, 0.887], [12.751, 1.387, 12.668], [4.929, 5.616, 13.857], [12.59, 3.544, 4.443], [4.846, 8.156, 0.45], [7.282, 11.741, 13.611], [1.883, 5.144, 10.821], [4.296, 2.064, 6.394], [13.277, 11.436, 10.137], [11.185, 13.189, 13.124], [5.502, 11.379, 9.05], [9.073, 5.496, 3.28], [3.857, 9.591, 5.282], [9.494, 11.087, 9.89], [7.348, 7.821, 7.632], [0.435, 3.673, 7.342], [12.016, 13.926, 9.761], [1.44, 6.308, 14.543]]}}, "structure_relaxed_by_dft": {"cubic_cell_side_angstrom": 15.202, "positions_angstrom": {"As": [[11.802, 3.17, 0.273], [14.154, 6.945, 7.176], [3.468, 13.192, 14.173], [8.619, 6.324, 10.993], [13.889, 10.814, 7.674], [13.346, 8.655, 8.8], [2.027, 7.727, 5.299], [15.154, 3.137, 9.934], [3.263, 4.481, 5.965], [9.571, 2.301, 4.045]], "Ge": [[7.476, 10.061, 9.743], [6.115, 13.562, 2.364], [11.556, 13.66, 7.002], [12.236, 2.22, 10.507], [7.882, 2.633, 9.692], [8.156, 3.375, 13.309], [1.554, 1.464, 6.651], [1.475, 1.094, 13.64], [9.897, 1.731, 6.413], [3.953, 9.639, 7.979], [6.515, 11.093, 2.255], [2.502, 8.811, 14.204], [2.195, 3.701, 3.79], [12.665, 10.474, 14.949], [5.951, 3.948, 3.101], [9.835, 11.623, 12.591], [4.789, 7.829, 11.423], [4.976, 15.029, 13.483], [1.949, 12.62, 6.596]], "Te": [[3.895, 14.359, 3.519], [1.41, 10.806, 0.276], [4.773, 7.284, 8.805], [11.562, 12.464, 0.991], [7.907, 13.874, 4.236], [12.108, 11.167, 3.512], [5.861, 0.936, 9.591], [13.166, 4.728, 10.552], [13.628, 7.01, 14.623], [12.46, 1.866, 6.784], [4.389, 13.559, 6.127], [3.771, 2.085, 12.954], [9.575, 5.626, 13.351], [15.027, 3.056, 14.061], [10.521, 8.525, 8.586], [4.143, 10.087, 2.145], [9.349, 2.296, 0.348], [9.042, 8.75, 3.701], [6.577, 4.67, 10.686], [5.427, 5.585, 5.034], [11.032, 9.375, 13.157], [3.34, 9.925, 11.953], [8.888, 14.582, 14.68], [0.199, 14.812, 11.914], [10.783, 0.151, 3.069], [14.725, 11.246, 13.546], [1.093, 11.771, 4.24], [8.631, 3.726, 7.51], [13.931, 13.158, 4.168], [2.48, 13.197, 11.72], [9.097, 14.727, 7.514], [12.916, 1.605, 2.069], [6.657, 14.389, 11.551], [3.81, 3.404, 1.761], [0.626, 14.535, 7.816], [7.456, 11.114, 4.768], [7.338, 8.517, 11.975], [9.614, 1.829, 11.481], [2.163, 7.306, 2.704], [11.582, 5.59, 1.511], [11.207, 10.813, 6.96], [8.452, 9.823, 1.05], [0.978, 1.392, 4.115], [14.781, 8.805, 5.384], [14.741, 8.33, 10.942], [0.285, 5.335, 3.12], [13.307, 8.791, 1.622], [1.662, 10.836, 8.573], [1.954, 14.686, 0.448], [11.729, 6.162, 6.437], [1.659, 6.976, 9.746], [7.0, 1.717, 4.136], [6.337, 0.345, 0.58], [7.31, 5.401, 1.414], [12.998, 1.421, 13.093], [4.452, 5.963, 13.179], [12.508, 3.952, 4.907], [4.726, 8.005, 0.098], [7.594, 11.909, 13.96], [1.987, 4.514, 10.893], [4.101, 2.095, 6.656], [13.766, 12.006, 10.136], [11.429, 13.559, 13.298], [5.311, 11.441, 9.262], [9.315, 5.835, 3.252], [3.997, 9.523, 5.37], [9.303, 11.929, 10.026], [7.802, 8.367, 7.801], [0.262, 3.623, 7.373], [11.896, 13.949, 9.607], [1.139, 6.557, 14.048]]}}, "structure_as_vasp_had_left_it": {"cubic_cell_side_angstrom": 15.214, "positions_angstrom": {"As": [[11.873, 3.086, 0.245], [13.912, 6.996, 7.214], [3.486, 13.147, 14.151], [8.628, 6.332, 11.077], [13.524, 10.701, 7.78], [12.831, 8.544, 8.888], [2.019, 7.725, 5.428], [0.013, 3.208, 9.941], [3.328, 4.52, 5.953], [9.631, 2.37, 4.027]], "Ge": [[7.525, 9.966, 9.788], [6.157, 13.62, 2.374], [11.748, 14.136, 7.255], [12.24, 2.263, 10.438], [7.898, 2.68, 9.701], [8.192, 3.337, 13.354], [1.577, 1.51, 6.647], [1.495, 1.027, 13.574], [9.915, 1.891, 6.433], [3.967, 9.706, 8.121], [6.524, 11.144, 2.266], [2.486, 8.745, 14.375], [2.22, 3.743, 3.795], [12.675, 10.361, 15.008], [5.98, 3.973, 3.051], [9.788, 11.561, 12.649], [4.818, 7.759, 11.682], [4.995, 14.996, 13.452], [2.005, 12.656, 6.588]], "Te": [[3.927, 14.409, 3.515], [1.369, 10.809, 0.291], [4.722, 7.303, 9.012], [11.631, 12.374, 1.037], [7.929, 13.94, 4.274], [12.153, 10.982, 3.56], [5.88, 0.977, 9.588], [13.198, 4.776, 10.527], [13.697, 6.931, 14.621], [12.494, 1.937, 6.831], [4.44, 13.602, 6.118], [3.779, 2.034, 12.878], [9.629, 5.58, 13.398], [15.079, 3.036, 13.869], [10.202, 8.714, 7.463], [4.117, 10.203, 2.245], [9.406, 2.233, 0.361], [9.088, 8.777, 3.63], [6.587, 4.682, 10.781], [5.486, 5.619, 4.986], [10.926, 9.297, 13.309], [3.242, 9.773, 12.063], [8.88, 14.554, 14.696], [0.211, 14.737, 11.87], [10.809, 0.147, 3.143], [14.704, 11.064, 13.503], [1.119, 11.796, 4.242], [8.681, 3.882, 7.58], [13.875, 13.025, 4.349], [2.481, 13.078, 11.703], [9.166, 14.894, 7.555], [12.974, 1.515, 2.045], [6.707, 14.416, 11.521], [3.813, 3.444, 1.738], [0.635, 14.578, 7.774], [7.55, 11.143, 4.754], [7.345, 8.524, 12.107], [9.651, 1.843, 11.468], [2.186, 7.359, 2.829], [11.673, 5.537, 1.429], [11.099, 11.415, 6.878], [8.397, 9.816, 1.016], [1.01, 1.428, 4.108], [14.8, 8.831, 5.481], [14.96, 8.509, 10.618], [0.294, 5.386, 3.209], [13.358, 8.708, 1.686], [1.642, 10.878, 8.536], [1.978, 14.669, 0.409], [11.671, 6.235, 5.993], [1.464, 6.904, 9.228], [7.049, 1.769, 4.143], [6.324, 0.377, 0.551], [7.359, 5.357, 1.317], [13.035, 1.376, 12.983], [4.557, 5.885, 13.451], [12.643, 3.891, 4.78], [4.744, 8.046, 0.267], [7.489, 11.914, 13.926], [2.004, 4.71, 10.793], [4.138, 2.117, 6.647], [13.789, 12.036, 10.167], [11.418, 13.458, 13.435], [5.411, 11.456, 9.391], [9.342, 5.842, 3.178], [4.039, 9.491, 5.512], [9.575, 11.647, 9.999], [7.431, 8.177, 7.852], [0.273, 3.675, 7.362], [11.874, 13.992, 9.926], [1.211, 6.443, 14.318]]}}, "notes_on_the_results": {"why_null": "Values of youngs_modulus_gpa, bulk_modulus_gpa and shear_modulus_gpa that aren't known to be sound are left out."}, "run_times": ["melt and quench on a learned NEP in LAMMPS, and an anneal on PET-MAD-S 1.6, 6 runs (100 atoms): 865 to 895 s each on 4 vCPUs (AMD EPYC).", "r²SCAN+rVV10 relaxation in our DFT code, 6 runs (100 atoms): 81 to 244 s each on 8 vCPUs (AMD EPYC).", "r²SCAN optical spectrum and HSE06 levels in our DFT code, 6 runs (100 atoms): 126 to 303 s each on 16 vCPUs (AMD EPYC, Intel Xeon)."]}